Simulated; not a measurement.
{"formula": "V2Se3", "space_group": "P-1", "property": "electric field gradients and quadrupole couplings", "method": {"name": "r²SCAN", "program": "dft", "known_error": "In our tests on 74 crystals, none a known magnet or with a U, 83 quadrupole couplings lay typically 10% from the measured ones, but small ones can be far off, and in four salts with nearly degenerate d orbitals Fe's Mössbauer splittings were mostly 1.6 to 3 times too large."}, "notes": ["The gradients are for atoms at rest. Vzz is the tensor's principal value of largest size. A coupling is the size of eQVzz/h, for the isotope's tabulated quadrupole moment Q (Stone, IAEA, INDC(NDS)-0833, 2021). A site's number counts its element's sites in the structure's order.", "The gradients are those of the magnetic state, whose order, uneven filling of the orbitals or slight distortion can give a site a gradient or an asymmetry that the structure's symmetry forbids. Where it makes a site's atoms differ, the largest is given. An NQR line leaves out the hyperfine field of that order, which would split it.", "The remaining notes are on the crystal's structure and ground state.", "Without a U, r²SCAN can turn an insulating sulfide or selenide with moments into a metal, as r²SCAN did GaV₄S₈ in our tests, though most such metals had no gap in HSE06 either.", "r²SCAN can give a metal moments that are too large, or that the real one lacks, and can choose the wrong order.", "r²SCAN's large moments on V made several metals' volumes over 5% too large in our tests."], "caution": "Some of these results are doubtful; see the notes after them.", "values": {"sites": {"V1": {"Vzz_1e21_V_per_m2": 3.23, "asymmetry": 0.37, "Vzz_axis": "at 65° to its shortest bond (to Se)", "isotope": "51V", "quadrupole_coupling_size_MHz": 4.06, "highest_NQR_line_MHz": 0.857}, "V2": {"Vzz_1e21_V_per_m2": -5.97, "asymmetry": 0.57, "Vzz_axis": "towards a neighbouring Se", "isotope": "51V", "quadrupole_coupling_size_MHz": 7.5, "highest_NQR_line_MHz": 1.55}, "V3": {"Vzz_1e21_V_per_m2": 2.16, "asymmetry": 0.96, "Vzz_axis": "at 15° to its shortest bond (to Se)", "isotope": "51V", "quadrupole_coupling_size_MHz": 2.72, "highest_NQR_line_MHz": 0.524}, "Se1": {"Vzz_1e21_V_per_m2": -5.99, "asymmetry": 0.51}, "Se2": {"Vzz_1e21_V_per_m2": 5.69, "asymmetry": 0.52}, "Se3": {"Vzz_1e21_V_per_m2": -6.49, "asymmetry": 0.65}}}, "structure": {"cell": {"a": 6.283, "b": 6.447, "c": 6.931, "alpha": 63.54, "beta": 62.33, "gamma": 58.34}, "sites": [["V", "1a", 0, 0, 0], ["V", "1h", 0.5, 0.5, 0.5], ["V", "2i", 0.1407, 0.2038, 0.4803], ["Se", "2i", 0.086, 0.4035, 0.7623], ["Se", "2i", 0.2465, 0.9119, 0.2572], ["Se", "2i", 0.4112, 0.7722, 0.7275]], "relaxed_in": "r²SCAN", "starting_structure": "a calculated one from the Alexandria database"}, "ground_state": {"method": "r²SCAN", "program": "dft", "energy_above_hull_meV_per_atom": 22, "magnetic_order": "ferromagnetic"}, "notes_on_the_results": {"notes": ["By Löwdin's projections, V1's d orbitals hold 3.73 electrons, and dxy + dx²−y² − (dxz + dyz)/2 − dz² is +0.21, with z along the axis of Vzz; V2's d orbitals hold 3.72 electrons, and dxy + dx²−y² − (dxz + dyz)/2 − dz² is −0.33, with z along the axis of Vzz; V3's d orbitals hold 3.74 electrons, and dxy + dx²−y² − (dxz + dyz)/2 − dz² is +0.16, with z along the axis of Vzz. These counts move charge from anions to cations, so they compare only between sites with like neighbours, and to about 0.03 electron. A positive imbalance makes Vzz more positive, but uneven p orbitals, which aren't counted, often outweigh it.", "At Se1, Se2 and Se3, a coarser mesh of k-points may change the gradient by up to a quarter, or by 0.04 × 10²¹ V/m² where it is small.", "Where the asymmetry is near 1, Vzz's sign and axis say little.", "The remaining notes are on the crystal's structure and ground state.", "Another structure of this formula, one built by analogy in space group P-1 too but with its atoms arranged differently, lies 18 meV per atom below the crystal."]}, "run_times": {"this_property": ["r²SCAN single point with electric field gradients, 2 runs (10 atoms, spin-polarised): 2.2 min (900 k-points) and 4.5 min (2,028 k-points) on 16 vCPUs (AMD EPYC).", "r²SCAN single point (10 atoms, 448 k-points, spin-polarised): 94 s on 16 vCPUs (AMD EPYC).", "Together these used 2.2 vCPU-hours."]}}